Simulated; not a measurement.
{"formula": "Y2BiP", "space_group": "R-3m", "property": "band gap", "method": {"name": "HSE06, without phonons or spin–orbit coupling, but for the values that name the coupling", "program": "dft", "known_error": "In our tests HSE06 closed several narrow gaps, of up to 0.3 eV, and an optical one of 0.75 eV. A zero can also be false where the real crystal has a lower symmetry."}, "structure": {"cell": {"a": 4.179, "c": 21.081}, "sites": [["Y", "6c", 0, 0, 0.2404], ["Bi", "3a", 0, 0, 0], ["P", "3b", 0, 0, 0.5]], "relaxed_in": "r²SCAN+rVV10", "starting_structure": "a calculated one from the Alexandria database"}, "values": {"band_gap_eV": 0.0, "band_gap_with_spin_orbit_eV": 0.0}, "ground_state": {"method": "r²SCAN+rVV10", "program": "dft", "energy_above_hull_meV_per_atom": 48, "band_gap_eV": 0.0, "band_gap_with_spin_orbit_eV": 0.0, "magnetic_order": "none"}, "notes_on_the_results": {"notes": ["When HSE06 is made self-consistent with spin–orbit coupling, there is still no gap."]}, "run_times": {"this_property": ["HSE06 single point with band energies (4 atoms, 196 k-points, bands at 1 k-point): 22 s on 16 vCPUs (Intel Xeon).", "r²SCAN+SOC single point with band energies (4 atoms, 256 k-points, with a search for the band edges over many further k-points): 6 s on 16 vCPUs (Intel Xeon).", "HSE06+SOC single point with band energies (4 atoms, 196 k-points, bands at 1 k-point): 2.1 min on 16 vCPUs (Intel Xeon).", "r²SCAN single point, 2 runs (4 atoms): 2 s (108 k-points) and 6 s (2,048 k-points) on 4 vCPUs (AMD EPYC).", "r²SCAN single point with band energies (4 atoms, 500 k-points, bands at 213 k-points): 5 s on 4 vCPUs (AMD EPYC).", "Together these used 42 vCPU-minutes."]}}